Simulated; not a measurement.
{"formula": "WO3", "space_group": "Pbcn", "property": "surface energy and band edges", "of": {"face": "(1 1 0)", "termination": "WO, with 2 O at 1.37 Å beneath it as cut"}, "method": {"name": "r²SCAN on a slab, with HSE06 for the band edges that are marked so", "program": "dft", "known_error": "In our tests on ten faces, ionisation energies were on average 0.4 eV off in HSE06 and 0.8 in r²SCAN, and up to 1.1 and 1.7 too low (MgO), and seven faces' affinities 0.3 and 0.4 eV off on average, and up to 0.9 and 1.2; the surface energy is untested."}, "notes": ["The cut isn't flat, but goes round some atoms.", "The cut breaks 14.8 W–O (1.76 to 2.08 Å) bonds per nm², for the two new faces together.", "The slab is bare and stoichiometric. A learned potential (PET-OMat) chose its cut and starting positions, from which r²SCAN relaxed it, with its middle held. A reconstruction may have been missed.", "The values leave out spin–orbit coupling.", "The remaining notes are on the crystal's structure and ground state.", "A measured crystal that otherwise matches it is reported with a distortion to a lower symmetry, which the calculated one lacks.", "The gap in r²SCAN is typically 20 to 30% too narrow, by our tests."], "caution": "Some of these results are doubtful; see the notes after them.", "values": {"surface_energy_J_per_m2": 0.52, "ionisation_energy_eV": 8.74, "electron_affinity_eV": 6.73, "ionisation_energy_hse06_eV": 9.54, "electron_affinity_hse06_eV": 6.63, "gap_at_face_eV": 2.01, "tensile_surface_stress_averaged_over_directions_N_per_m": 1.9, "outer_atoms_move_out_from_slab_middle_A": {"W": -1.14, "O": 0.49}}, "measured": ["Measured on WO3 (P21/c): electron affinity 6.4 eV."], "structure": {"cell": {"a": 7.338, "b": 7.769, "c": 7.58}, "sites": [["W", "8d", 0.2482, 0.2181, 0.0279], ["O", "8d", 0.0004, 0.2206, 0.9655], ["O", "8d", 0.2144, 0.2424, 0.2594], ["O", "8d", 0.2181, 0.4948, 0.0122]], "relaxed_in": "r²SCAN", "starting_structure": "a calculated one from the Materials Project", "slab": {"atoms": 96, "thickness_A": 16.0, "surface_cell": {"a": 7.58, "b": 10.69, "gamma": 90.0}}}, "ground_state": {"method": "r²SCAN", "program": "dft", "energy_above_hull_meV_per_atom": 0, "magnetic_order": "none"}, "notes_on_the_results": {"notes": ["Relaxing forms new W–O bonds of 1.82 Å in place of severed ones.", "It moves W atoms by up to 2.2 Å, so the values are of a face that has rearranged, and may no longer end as it was cut.", "The surface energy isn't converged with thickness: a thinner slab gives 0.57 J/m².", "Relaxed in a learned potential, the crystal itself gains a little by distorting, which may have lowered this surface energy by up to 0.03 J/m².", "Another cut of this face gives 0.57 J/m²."]}, "run_times": {"this_property": ["The learned potential PET-OMat, first guess at the structure, which DFT may not use (32 atoms): 10 s on 4 vCPUs (Intel Xeon).", "The learned potential PET-OMat, screening and relaxations of candidate slabs, 3 runs (at most 128 atoms): from 2.8 min (1 face) to 15 min (12 faces) on 16 vCPUs, summing to 22 min.", "r²SCAN relaxation in a fixed cell, 8 runs (cell with vacuum): from 35 s (64 atoms, 6 k-points, 9 steps) to 1.8 min (96 atoms, 9 k-points, 13 steps) on 16 vCPUs, summing to 8.7 min.", "r²SCAN single point, 12 runs (cell with vacuum): from 16 s (64 atoms, 4 k-points) to 42 s (96 atoms, 6 k-points) on 16 vCPUs, summing to 4.8 min.", "r²SCAN single point, 3 runs (32 atoms): from 13 s (36 k-points) to 17 s (30 k-points) on 4 vCPUs (AMD EPYC), summing to 44 s.", "r²SCAN single point with band energies, 4 runs (96 atoms, cell with vacuum): from 67 s (6 k-points, bands at 14 k-points) to 1.8 min (6 k-points, bands at 17 k-points) on 16 vCPUs (AMD EPYC), summing to 5.8 min.", "r²SCAN single point with band energies (32 atoms, 3×3×3 k-mesh, bands at 1 k-point): 16 s on 4 vCPUs (AMD EPYC).", "HSE06 single point (32 atoms, 3×3×3 k-mesh): 24 s on 16 vCPUs (AMD EPYC).", "HSE06 single point, 4 runs (64 atoms, 4 k-points, cell with vacuum): 13 to 75 min each on 16 vCPUs (AMD EPYC), summing to 2.9 h.", "Together these used 58 vCPU-hours.", "These runs were for 4 cuts of its faces together."]}}